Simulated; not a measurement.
{"formula": "CuHf2S4", "space_group": "Fd-3m", "property": "Bader charges", "method": {"name": "r²SCAN, with Bader's analysis of the density", "program": "our DFT code", "known_error": "In our tests on over 100 crystals, our DFT code's and VASP's mean charges of an element differed by 0.01 e in the median, and by about 0.3 e at most, in perchlorates, where our DFT code's match a calculation with all the electrons."}, "notes": ["A Bader charge is not an oxidation state: in a salt it's usually smaller, and in an alloy it also counts how the atoms share the space.", "Our own script averages the atoms' charges, and gives any maximum of the density on a bond between two like atoms of a non-metal or metalloid to those atoms.", "Electrons between the atoms, as in an electride, count as an atom's unless the density has a maximum there.", "The values leave out spin–orbit coupling."], "structure": {"origin_choice": 2, "cell": {"a": 10.321}, "sites": [["Cu", "8a", 0.125, 0.125, 0.125], ["Hf", "16d", 0.5, 0.5, 0.5], ["S", "32e", 0.2522, 0.2522, 0.2522]], "relaxed_in": "r²SCAN", "starting_structure": "a calculated one from the Alexandria database"}, "values": {"mean_charges_e": {"Cu": 0.59, "Hf": 2.11, "S": -1.2}, "mean_basin_volumes_Å3": {"Cu": 13.9, "Hf": 12.6, "S": 24.6}}, "ground_state": {"method": "r²SCAN", "program": "our DFT code", "energy_above_hull_meV_per_atom": 34, "magnetic_order": "none"}, "run_times": {"this_property": ["Our DFT code, r²SCAN single point with Bader charges (14 atoms, 7×7×7 k-mesh): 41 s on 4 vCPUs (Intel Xeon)."]}}